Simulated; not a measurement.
{"formula": "Y2NiIr4Ga3", "space_group": "P-4m2", "property": "electric field gradients and quadrupole couplings", "method": {"name": "r²SCAN", "program": "our DFT code", "known_error": "These runs use our DFT code's usual PAW data, as the ground state did."}, "notes": ["The gradients are for atoms at rest. Vzz is the tensor's principal value of largest size. A coupling is the size of eQVzz/h, for the isotope's tabulated quadrupole moment Q (Stone, IAEA, INDC(NDS)-0833, 2021). A site's number counts its element's sites in the structure's order.", "Spin–orbit coupling is left out, which can move the gradients at and beside Ir. In our tests it moved some heavy elements' by next to nothing, and Bi's in Bi₂Se₃ by over half.", "The gradients are those of the magnetic state, whose order, uneven filling of the orbitals or slight distortion can give a site a gradient or an asymmetry that the structure's symmetry forbids. Where it makes a site's atoms differ, the largest is given. An NQR line leaves out the hyperfine field of that order, which would split it.", "The remaining notes are on the crystal's structure and ground state.", "r²SCAN can give a metal moments that are too large, or that the real one lacks, and can choose the wrong order."], "caution": "Some of these results are doubtful; see the notes after them.", "structure": {"cell": {"a": 4.078, "c": 10.462}, "sites": [["Y", "2g", 0, 0.5, 0.2501], ["Ni", "1a", 0, 0, 0], ["Ir", "1c", 0.5, 0.5, 0.5], ["Ir", "1d", 0, 0, 0.5], ["Ir", "2g", 0, 0.5, 0.8656], ["Ga", "1b", 0.5, 0.5, 0], ["Ga", "2g", 0, 0.5, 0.6338]], "relaxed_in": "r²SCAN", "starting_structure": "a calculated one from the Alexandria database"}, "values": {"sites": {"Y": {"Vzz_1e21_V_per_m2": 2.57, "asymmetry": 0.66}, "Ni": {"Vzz_1e21_V_per_m2": 2.72, "asymmetry": 0.0, "isotope": "61Ni", "quadrupole_coupling_size_MHz": 10.7, "highest_NQR_line_MHz": 5.33}, "Ir1": {"Vzz_1e21_V_per_m2": 23.8, "asymmetry": 0.0, "Vzz_axis": "along c", "isotope": "191Ir", "quadrupole_coupling_size_MHz": 470, "highest_NQR_line_MHz": 235}, "Ir2": {"Vzz_1e21_V_per_m2": 23.8, "asymmetry": 0.0, "Vzz_axis": "along c", "isotope": "191Ir", "quadrupole_coupling_size_MHz": 470, "highest_NQR_line_MHz": 235}, "Ir3": {"Vzz_1e21_V_per_m2": -13.2, "asymmetry": 0.27, "Vzz_axis": "along c (towards a neighbouring Ga)", "isotope": "191Ir", "quadrupole_coupling_size_MHz": 261, "highest_NQR_line_MHz": 132}, "Ga1": {"Vzz_1e21_V_per_m2": -2.01, "asymmetry": 0.0, "isotope": "69Ga", "quadrupole_coupling_size_MHz": 8.3, "highest_NQR_line_MHz": 4.15}, "Ga2": {"Vzz_1e21_V_per_m2": -5.38, "asymmetry": 0.02, "isotope": "69Ga", "quadrupole_coupling_size_MHz": 22.2, "highest_NQR_line_MHz": 11.1}}}, "ground_state": {"method": "r²SCAN", "program": "our DFT code", "energy_above_hull_meV_per_atom": 80, "magnetic_order": "ferromagnetic", "kind_of_order_is_decided_in_this_method": false}, "notes_on_the_results": {"notes": ["By Löwdin's projections in our DFT code, Ir1's d orbitals hold 8.11 electrons, and dxy + dx²−y² − (dxz + dyz)/2 − dz² is −0.09, with z along the axis of Vzz; Ir2's d orbitals hold 8.11 electrons, and dxy + dx²−y² − (dxz + dyz)/2 − dz² is −0.11, with z along the axis of Vzz; Ir3's d orbitals hold 8.20 electrons, and dxy + dx²−y² − (dxz + dyz)/2 − dz² is +0.05, with z along the axis of Vzz. These counts move charge from anions to cations, so they compare only between sites with like neighbours, and to about 0.03 electron. A positive imbalance makes Vzz more positive, but uneven p orbitals, which aren't counted, often outweigh it.", "The gradient at Ir1, Ir2 and Ir3 is less sure than the known error says.", "The gradient at Ni is less sure than the known error says. In our repeats of gradients over 0.3 × 10²¹ V/m² that passed our other checks, our DFT code's and VASP's sizes differed by over a quarter at 17 of 48 sites of Ni, against 4% of the sites of most other elements.", "At Y, Ni, Ga1 and Ga2, a coarser mesh of k-points may change the gradient by up to a quarter, or by 0.04 × 10²¹ V/m² where it is small.", "The remaining notes are on the crystal's structure and ground state.", "The magnetic order is undecided, since the lowest states are too close to rank with confidence."]}, "run_times": {"this_property": ["Our DFT code, r²SCAN single point with electric field gradients (10 atoms, 2,250 k-points, spin-polarised): 3.9 min on 16 vCPUs (Intel Xeon).", "Our DFT code, r²SCAN single point with electric field gradients on a coarser k-mesh as a check (10 atoms, 1,024 k-points, spin-polarised): 5.7 min on 4 vCPUs (Intel Xeon).", "Our DFT code, r²SCAN single point (10 atoms, 864 k-points, spin-polarised): 51 s on 16 vCPUs (AMD EPYC).", "Together these used 99 vCPU-minutes."]}}